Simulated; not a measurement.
{"formula": "V5Ge3", "space_group": "I4/mcm", "property": "surface energy and work function", "of": {"face": "(1 0 0)", "termination": "V, with Ge at 1.03 Å beneath it as cut"}, "method": {"name": "r²SCAN on a slab", "program": "dft", "known_error": "In our r²SCAN tests on four faces of Fe and Ni, work functions were 0.25 to 1.0 eV too low, and Fe's mean surface energy matched measurement; other magnets' are untested."}, "notes": ["Those differ slightly, which adds to the error of any difference between the runs, and can by itself fail a check.", "The slab was started in the crystal's magnetic order, and no other was tried at the face.", "The surface stress is rough: in our test on one face of a metal, it went from 0.8 to 1.9 N/m with the mesh and the thickness.", "The moments are sizes, for each element's outermost atoms, however deep those lie. Each is within a sphere whose radius is about 0.4 of its atom's shortest bond, so a change in that bond at the face changes the value by that alone.", "The cut isn't flat, but goes round some atoms.", "The cut breaks 34.6 V–Ge (2.55 to 2.60 Å) and 34.6 V–V (3.17 to 3.26 Å) bonds per nm², for the two new faces together.", "The slab is bare and stoichiometric. A learned potential (PET-OMat) chose its cut and starting positions, from which r²SCAN relaxed it. A reconstruction may have been missed, and no other thickness was tried.", "The remaining notes are on the crystal's structure and ground state.", "r²SCAN can give a metal moments that are too large, or that the real one lacks, and can choose the wrong order."], "caution": "The crystal's structure or ground state is in some doubt; see the notes after the results.", "structure": {"cell": {"a": 9.584, "c": 4.824}, "sites": [["V", "4b", 0, 0.5, 0.25], ["V", "16k", 0.0763, 0.228, 0], ["Ge", "4a", 0, 0, 0.25], ["Ge", "8h", 0.165, 0.665, 0]], "relaxed_in": "r²SCAN", "starting_structure": "a calculated one from the Materials Project", "slab": {"atoms": 48, "thickness_A": 14.4, "surface_cell": {"a": 4.82, "b": 9.58, "gamma": 90.0}}}, "values": {"surface_energy_J_per_m2": 2.06, "work_function_eV": 3.54, "tensile_surface_stress_averaged_over_directions_N_per_m": 1.3, "outer_atoms_move_out_from_slab_middle_A": {"V": -0.3}, "moment_within_spheres_of_topmost_atoms_μB": {"V": 1.57}, "their_moment_within_spheres_in_the_crystal_μB": {"V": 1.05}}, "ground_state": {"method": "r²SCAN", "program": "dft", "energy_above_hull_meV_per_atom": 0, "magnetic_order": "antiferromagnetic"}, "notes_on_the_results": {"notes": ["The remaining notes are on the crystal's structure and ground state.", "Learned potentials relaxed some other structures of this formula and put them higher, and DFT didn't calculate them, so one may still be lower."]}, "run_times": {"this_property": ["The learned potential PET-OMat, first guess at the structure, which DFT may not use (16 atoms): 11 s on 4 vCPUs (AMD EPYC).", "The learned potential PET-OMat, screening and relaxations of candidate slabs, 4 runs (at most 96 atoms): from 68 s (1 face) to 3.4 min (12 faces) on 16 vCPUs (AMD EPYC), summing to 7.6 min.", "r²SCAN relaxation in a fixed cell, 2 runs (48 atoms, spin-polarised, cell with vacuum): 2.5 min (32 k-points, 5 steps) and 3.2 min (36 k-points, 6 steps) on 16 vCPUs (AMD EPYC).", "r²SCAN single point, 7 runs (spin-polarised): from 1.7 min (16 atoms, 1,024 k-points) to 5.2 min (64 atoms, 48 k-points, cell with vacuum) on 16 vCPUs (AMD EPYC), summing to 22 min.", "r²SCAN relaxation in a fixed cell, 2 runs (spin-polarised, cell with vacuum): 18 min (32 atoms, 64 k-points, 7 steps) and 73 min (64 atoms, 24 k-points, 6 steps) on 16 vCPUs (AMD EPYC).", "r²SCAN single point (32 atoms, 144 k-points, spin-polarised, cell with vacuum): 16 min on 16 vCPUs (AMD EPYC).", "Together these used 38 vCPU-hours.", "These runs were for 4 cuts of its faces together."]}}